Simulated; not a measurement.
{"property": "core-level binding energies and their shifts (XPS)", "surface": "α-cristobalite SiO₂(101) with 4.9 single silanols per nm²", "species": "What this step leaves on the surface.", "step": "Oxidant's insertion, on α-cristobalite SiO₂(101) with 4.9 single silanols per nm²: first SiHCl₃ binds at O–H and loses Cl as HCl; and in this step O₃ enters the grafted atom's bond to H", "equation": "O–SiHCl₂* + O₃ → O–SiCl₂(OOOH)*", "notation": "A star marks what is bound to the surface. The atoms before a grafted atom count the surface's hydrogens that its ligands have taken, and it may be bonded to more.", "molecules": ["SiHCl₃, trichlorosilane (TCS)", "O₃, ozone"], "structure_from": "r²SCAN+rVV10 in our DFT code relaxed it, after a search with a learned potential. In that functional the step's energy is -3.88 eV, where a negative one is downhill. That doesn't show that the step occurs, and the product may have lower forms.", "series": ["Core levels after a step on α-cristobalite SiO₂(101) with 4.9 single silanols per nm²: first SiCl₃L binds at O–H and loses Cl as HCl; and in this step O₃ enters the grafted atom's bond to L, changing the ligand L", "Core levels after a step on α-cristobalite SiO₂(101) with 4.9 single silanols per nm²: first a precursor of Si binds at O–H and loses Cl as HCl; and in this step O₃ enters the grafted atom's bond to H, changing the rest of the precursor"], "slab": "The slab was cut from the bulk crystal, with two sheets of tetrahedra. Its lowest layers are held at the bulk's places, and their cut bonds are capped with H. Its top was annealed with the learned potential PET-MAD-S 1.6, and r²SCAN+rVV10 then chose among several forms. Here its cell has 67 O, 33 Si, 16 H and 2 Cl in all, on 1.63 nm², which makes 0.61 of the added species per nm².", "definition": "A binding energy is the energy that takes one electron out of that atom's core shell, with the other electrons relaxed and the nuclei held, as in the main line of an X-ray photoelectron spectrum (XPS). It counts from the clean face's vacuum level, with the substrate's own lines held where they are on the clean face, as spectra are aligned in practice. A measured spectrum counts from the sample's Fermi level, and so lies several eV lower, so it's the distances between the lines here, the substrate's included, that compare with one. A shift is this line less the other, so that a positive one is a higher binding energy. Its initial-state part is the change in the depth of the shell's Kohn–Sham level without a hole, and its final-state part is the rest, which is negative where the hole is better screened. Satellites, multiplets and vibrations are left out.", "method": "Plane-wave PAW DFT in VASP 6.6.1, in r²SCAN, HSE06 and PBEsol, all on that one structure, with a cutoff of 450 eV, real-space projectors, Gaussian smearing of 0.05 eV, the Γ point, and the Coulomb kernel cut off across the vacuum. The PAW files are O, Si_GW, H and Cl_GW. Each energy is the difference of two self-consistent total energies, with and without the hole (ΔSCF). The hole is spherical and has no spin, and the rest of the core is frozen. The runs have no spin. The electron leaves the slab. Our own classical correction turns the thin slab, with a hole in every cell, into a thick solid with one hole. It treats the hole as a charge in a layered dielectric (after Komsa and Pasquarello, Phys. Rev. Lett. 110, 095505, 2013), whose permittivity is the slab's own answer to a field in r²SCAN. With a hole the bands' fillings are held, with few or no empty bands, so VASP's warnings of too few bands and of their order are expected. The energy is minimised until a step gains under 3 meV, or for at most 16 steps (twice, if those still gain over 30), in PBEsol from the ground state's orbitals, and then in each other functional from the last one's. That aims at the state which grows out of the ground state, though where the hole pulls an empty level down, electrons can drift into it. Charges are Bader's, from critic2, and count the hole's own. They're only a rough guide to a shift, since a hole makes its atom's basin swell, and the border between two atoms of one element moves easily. So a species' gain of Bader electrons overstates what the hole draws from the slab, most of all where its atom is bonded to the surface. A bond here is a distance within about 0.4 Å of the sum of two covalent radii. For H that is 0.3 Å, so a line's fragment may be named without an H that bridges to the surface.", "scale": "The calculation gives only differences, so each functional is made to match one measured line of each element, which no shift depends on: Si 2p3/2 at 107.1 eV in SiH4 gas (our estimate from the 107.3 eV that Ozaki et al., 2016 give for Si 2p, which we take for the doublet's centre); Cl 2p3/2 at 207.39 eV in HCl gas (as given by Beach, 1985); O 1s at 539.9 eV in H2O gas (as given by Ozaki et al., 2016).", "known_errors": "Our lab check was on OH, water and small molecules on oxides, half of them on TiO₂. r²SCAN missed 14 measured shifts between two lines of one element in one sample by 0.30 eV on average, or 11% of their mean size (HSE06 by 0.31 eV and PBEsol by 0.29 eV), and by 1.1 at most, and had the right sign in 14 of the 14 of 0.2 eV or more. It missed 4 distances between lines of unlike elements by 0.34 eV on average, or 0.16% (HSE06 by 0.26 eV and PBEsol by 0.53 eV), and by 0.5 at most. That met our own marks. It had no case like this one, with such a species on this sort of substrate, so these values' errors may be larger. On the molecules by which we chose the PAW files, r²SCAN's shifts differed on average from those of all-electron PySCF, whose whole core relaxes, by 0.18 eV for Si (7%; 6 molecules; 0.11 eV in the final-state part alone), 0.09 eV for Cl (3%; 7 molecules; 0.03 eV in the final-state part alone) and 0.03 eV for O (2%; 8 molecules; 0.05 eV in the final-state part alone). In tests on a few insulators and semiconductors, a line moved by 0.03 eV on average and 0.16 at most with the holes twice as far apart, at the same coverage (21 holes, in PBEsol); by 0.03 eV on average and 0.10 at most with a thicker slab (9 holes, in PBEsol); by 0.01 eV on average and 0.08 at most with a finer k-mesh (15 holes, in PBEsol); by 0.03 eV on average and 0.13 at most with a cutoff of 600 eV and exact projectors (9 holes, in r²SCAN). Between our thin slabs of one compound, the distance of the substrate's own lines from each other varies by up to about 0.4 eV (0.7 in SrTiO₃). No shift of a surface species from a free molecule was checked against measurements, and such a one also has the error of the face's vacuum level. The lines are for this coverage, and include the field of the species in the other cells. In three PBEsol tests outside metals, a quarter of the coverage moved a line by 0.14 to 0.37 eV, or 14 to 27% of the species' change to the vacuum level. A line also depends on its structure: bonds 0.02 Å shorter moved one molecule's Hf 4f by 0.22 eV.", "substrate": {"about": "Its own lines are of a hole on one atom near the clean slab's middle, which is only 4 Å under its outermost atoms, moved by their initial-state shifts to the mean of that element's atoms there.", "binding_energy_eV": {"Si 2p3/2": {"r²SCAN": 108.64, "HSE06": 108.69, "PBEsol": 108.4}, "O 1s": {"r²SCAN": 537.97, "HSE06": 537.95, "PBEsol": 537.94}}, "electronic_permittivity_in_the_slab's_middle_in_r²SCAN": 2.2, "change_of_the_vacuum_level_from_the_clean_face's_in_r²SCAN_eV": 0.21}, "lines": [{"line": "Si 2p3/2", "atom": "Si1", "which_is": "Si in Cl2HO3Si, bonded to O and 2 Cl, and to O of the surface", "atoms_like_it_with_itself": 1, "bond_lengths_ang": {"O": [1.65], "Cl": [2.01, 2.03], "surface O": [1.61]}, "height_over_the_clean_face's_outermost_heavy_atom_ang": 1.6, "binding_energy_eV": {"r²SCAN": 109.14, "HSE06": 109.25, "PBEsol": 108.88}, "shifts": [{"from": "the substrate's own line", "eV": {"r²SCAN": 0.5, "HSE06": 0.56, "PBEsol": 0.48}, "initial-state_part_in_r²SCAN_eV": 0.76, "final-state_part_in_r²SCAN_eV": -0.26}, {"from": "free SiHCl3's Si bonded to H and 3 Cl", "eV": {"r²SCAN": -0.4, "HSE06": -0.35, "PBEsol": -0.5}, "initial-state_part_in_r²SCAN_eV": 0.15, "final-state_part_in_r²SCAN_eV": -0.55}], "in_r²SCAN": {"bader_charge_without_and_with_the_hole_e": [3.06, 2.91], "species'_gain_of_bader_electrons_with_the_hole": 0.22, "correction_for_the_hole's_images_already_included_eV": 2.24}}, {"line": "Cl 2p3/2", "atom": "Cl2", "which_is": "Cl in Cl2HO3Si, bonded to Si", "atoms_like_it_with_itself": 2, "bond_lengths_ang": {"Si": [2.01]}, "height_over_the_clean_face's_outermost_heavy_atom_ang": 2.7, "binding_energy_eV": {"r²SCAN": 206.07, "HSE06": 206.11, "PBEsol": 206.01}, "shifts": [{"from": "free SiHCl3's Cl bonded to Si", "eV": {"r²SCAN": -0.53, "HSE06": -0.49, "PBEsol": -0.58}, "initial-state_part_in_r²SCAN_eV": -0.02, "final-state_part_in_r²SCAN_eV": -0.51}], "in_r²SCAN": {"bader_charge_without_and_with_the_hole_e": [-0.73, 0.06], "species'_gain_of_bader_electrons_with_the_hole": 0.09, "range_of_the_like_atoms'_initial-state_shifts_from_this_one_eV": [0.0, 0.18], "correction_for_the_hole's_images_already_included_eV": 2.31}}, {"line": "O 1s", "atom": "O3", "which_is": "O in Cl2HO3Si, bonded to H and O", "atoms_like_it_with_itself": 1, "bond_lengths_ang": {"H": [0.99], "O": [1.4]}, "hydrogen_bonds": ["accepted from O, 2.10 Å from the H", "donated to O, 1.82 Å from the H"], "height_over_the_clean_face's_outermost_heavy_atom_ang": 1.1, "doubt": "Its energy was slow to settle, probably as electrons drifted into a level that the hole pulls down. So every functional's value may include some or all of that transfer, and a measured line may be split, or lie higher. ", "binding_energy_eV": {"r²SCAN": 539.73, "HSE06": 539.82, "PBEsol": 539.68}, "shifts": [{"from": "the substrate's own line", "eV": {"r²SCAN": 1.76, "HSE06": 1.87, "PBEsol": 1.74}, "initial-state_part_in_r²SCAN_eV": 1.77, "final-state_part_in_r²SCAN_eV": -0.01}, {"from": "free O3's O bonded to O", "eV": {"r²SCAN": -2.02, "HSE06": -1.93, "PBEsol": -2.09}, "initial-state_part_in_r²SCAN_eV": -0.82, "final-state_part_in_r²SCAN_eV": -1.2}], "in_r²SCAN": {"bader_charge_without_and_with_the_hole_e": [-0.6, -0.37], "species'_gain_of_bader_electrons_with_the_hole": 0.1, "correction_for_the_hole's_images_already_included_eV": 2.2}}, {"line": "O 1s", "atom": "O4", "which_is": "O in Cl2HO3Si, bonded to O and Si", "atoms_like_it_with_itself": 1, "bond_lengths_ang": {"O": [1.48], "Si": [1.65]}, "height_over_the_clean_face's_outermost_heavy_atom_ang": 2.1, "binding_energy_eV": {"r²SCAN": 538.9, "HSE06": 539.04, "PBEsol": 538.87}, "shifts": [{"from": "the substrate's own line", "eV": {"r²SCAN": 0.93, "HSE06": 1.09, "PBEsol": 0.93}, "initial-state_part_in_r²SCAN_eV": 1.44, "final-state_part_in_r²SCAN_eV": -0.51}, {"from": "free O3's O bonded to O", "eV": {"r²SCAN": -2.85, "HSE06": -2.71, "PBEsol": -2.91}, "initial-state_part_in_r²SCAN_eV": -1.14, "final-state_part_in_r²SCAN_eV": -1.71}], "in_r²SCAN": {"bader_charge_without_and_with_the_hole_e": [-0.84, -0.48], "species'_gain_of_bader_electrons_with_the_hole": 0.1, "correction_for_the_hole's_images_already_included_eV": 2.25}}, {"line": "O 1s", "atom": "O5", "which_is": "O in Cl2HO3Si, bonded to 2 O", "atoms_like_it_with_itself": 1, "bond_lengths_ang": {"O": [1.4, 1.48]}, "height_over_the_clean_face's_outermost_heavy_atom_ang": 2.2, "doubt": "Its energy was slow to settle, probably as electrons drifted into a level that the hole pulls down. So every functional's value may include some or all of that transfer, and a measured line may be split, or lie higher. ", "binding_energy_eV": {"r²SCAN": 541.13, "HSE06": 541.28, "PBEsol": 541.12}, "shifts": [{"from": "the substrate's own line", "eV": {"r²SCAN": 3.16, "HSE06": 3.33, "PBEsol": 3.18}, "initial-state_part_in_r²SCAN_eV": 3.4, "final-state_part_in_r²SCAN_eV": -0.24}, {"from": "free O3's O bonded to 2 O", "eV": {"r²SCAN": -6.17, "HSE06": -6.24, "PBEsol": -6.13}, "initial-state_part_in_r²SCAN_eV": -4.2, "final-state_part_in_r²SCAN_eV": -1.97}], "in_r²SCAN": {"bader_charge_without_and_with_the_hole_e": [-0.04, 0.05], "species'_gain_of_bader_electrons_with_the_hole": 0.1, "correction_for_the_hole's_images_already_included_eV": 2.24}}, {"line": "O 1s", "atom": "O6", "which_is": "surface O bonded to Si, and to Si of the species", "atoms_like_it_with_itself": 1, "bond_lengths_ang": {"Si": [1.63], "species Si": [1.61]}, "height_over_the_clean_face's_outermost_heavy_atom_ang": 0.1, "binding_energy_eV": {"r²SCAN": 538.33, "HSE06": 538.32, "PBEsol": 538.29}, "shifts": [{"from": "the substrate's own line", "eV": {"r²SCAN": 0.35, "HSE06": 0.37, "PBEsol": 0.35}, "initial-state_part_in_r²SCAN_eV": 0.38, "final-state_part_in_r²SCAN_eV": -0.03}], "in_r²SCAN": {"bader_charge_without_and_with_the_hole_e": [-1.61, -0.91], "correction_for_the_hole's_images_already_included_eV": 2.12}}], "agreement_of_the_functionals": {"shifts_whose_sign_they_agree_on": 10, "shifts_whose_sign_they_disagree_on": 0, "their_mean_span": "0.13 eV, or 7% of the shifts' mean size"}, "clean_face's_top_atoms'_binding_energies_in_r²SCAN_eV": ["O bonded to H and Si, 0.3 Å deep: 538.52", "Si bonded to 4 O, 1.4 Å deep: 108.74", "O bonded to 2 Si, 1.3 Å deep: 538.13", "Si bonded to 4 O, 1.8 Å deep: 108.64", "O bonded to 2 Si, 1.9 Å deep: 538.04", "Si bonded to 4 O, 2.3 Å deep: 108.73", "O bonded to 2 Si, 2.9 Å deep: 537.98", "Si bonded to 4 O, 2.9 Å deep: 108.63"], "structure": {"about": "In Å, with z along the outward normal. The atoms with lines are numbered, and the rest of the species and the slab's nearest atoms follow.", "cell_ang": [[12.857, 0.0, 0.0], [-2.052, 12.692, 0.0], [0.0, 0.0, 21.0]], "atoms": ["Si1 0.00 0.00 0.00", "Cl2 1.61 -0.33 1.17", "O3 -1.63 -2.84 -0.46", "O4 -1.34 -0.79 0.57", "O5 -1.01 -2.23 0.64", "O6 0.34 -0.44 -1.51", "H -0.86 -3.05 -1.04", "Cl -0.58 1.94 0.08", "Si 0.51 0.26 -2.97", "O 0.50 -3.92 -1.87", "H -2.84 -1.28 -1.17", "H 1.40 -3.77 -1.53", "O 1.77 1.26 -2.90", "O 0.70 -0.91 -4.07", "O -0.84 1.07 -3.32", "H -3.09 2.01 -1.19", "O -2.52 -2.81 -3.42", "O -3.20 -0.74 -1.88", "Si 0.37 -4.59 -3.36", "O -1.16 -4.98 -3.62", "O -3.64 2.74 -1.52", "O 2.88 -2.09 -3.33", "Si -2.64 -4.37 -3.84"]}, "run_times": ["the ground state of a slab in VASP, in PBEsol and then r²SCAN and then HSE06, with its answer to a field (118 atoms): 1,060 s on 16 vCPUs (AMD EPYC).", "a core hole of a slab in VASP, in PBEsol and then r²SCAN and then HSE06, 6 runs (118 atoms): 750 to 992 s each on 16 vCPUs (AMD EPYC, Intel Xeon)."]}